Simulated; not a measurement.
{"formula": "Sr3AsN", "space_group": "Pnma", "property": "surface energy and band edges", "of": {"face": "(1 2 1)", "termination": "4 Sr, with Sr at 1.03 Å beneath it as cut"}, "method": {"name": "r²SCAN+rVV10 on a slab, with HSE06 for the band edges that are marked so", "program": "our DFT code", "known_error": "In our tests on ten faces, ionisation energies were on average 0.4 eV off in HSE06 and 0.8 in r²SCAN, and up to 1.1 and 1.7 too low (MgO), and seven faces' affinities 0.3 and 0.4 eV off on average, and up to 0.9 and 1.2; the surface energy is untested."}, "notes": ["The band edges are the crystal's own, and leave out the face's states in the gap.", "The slab is bare and stoichiometric. A learned potential (PET-OMat) chose its cut and starting positions, from which r²SCAN+rVV10 relaxed it, with its middle held. A reconstruction may have been missed.", "The remaining notes are on the crystal's structure and ground state.", "The gap in r²SCAN+rVV10 is typically 20 to 30% too narrow, by our tests."], "caution": "Some of these results are doubtful; see the notes after them.", "values": {"surface_energy_J_per_m2": 0.82, "ionisation_energy_eV": 1.76, "electron_affinity_eV": 0.66, "ionisation_energy_hse06_eV": 1.95, "electron_affinity_hse06_eV": 0.34, "gap_at_face_eV": 0.34, "empty_surface_states_below_conduction_bottom_eV": 0.76, "tensile_surface_stress_averaged_over_directions_N_per_m": 0.8, "outer_atoms_move_out_from_slab_middle_A": {"Sr": {"least": -0.41, "greatest": -0.28}}}, "structure": {"cell": {"a": 7.204, "b": 10.139, "c": 7.126}, "sites": [["Sr", "4c", 0.0159, 0.25, 0.0636], ["Sr", "8d", 0.21, 0.0336, 0.7096], ["As", "4c", 0.4642, 0.25, 0.9929], ["N", "4a", 0, 0, 0]], "relaxed_in": "r²SCAN+rVV10", "starting_structure": "a calculated one from the Open Quantum Materials Database", "slab": {"atoms": 100, "thickness_A": 17.9, "surface_cell": {"a": 10.13, "b": 14.33, "gamma": 90.4}}}, "ground_state": {"method": "r²SCAN+rVV10", "program": "our DFT code", "energy_above_hull_meV_per_atom": 0, "magnetic_order": "none"}, "notes_on_the_results": {"notes": ["The ionisation energy lies outside the usual range, so it may be wrong.", "The lowest of the face's empty states lies only 1.42 eV under the vacuum level, and so may reach well outside the face.", "The surface stress isn't converged with thickness: a thinner slab gives 1.0 N/m.", "The cut breaks 8.3 Sr–As (3.17 to 3.50 Å) and 5.5 Sr–N (2.58 to 2.59 Å) bonds per nm², besides 4.1 Sr–As (3.98 to 4.01 Å) contacts, for the two new faces together.", "Another cut of this face gives 0.92 J/m².", "The remaining notes are on the crystal's structure and ground state.", "An estimate puts this formula's other structure higher. It rests on a stored DFT result in VASP's r²SCAN+rVV10, shifted by a fit to the scale of our DFT code's r²SCAN+rVV10. Only the shift depends on a structure that a learned potential relaxed."]}, "run_times": {"this_property": ["The learned potential PET-OMat, first guess at the structure, which DFT may not use (20 atoms): 14 s on 4 vCPUs (AMD EPYC).", "The learned potential PET-OMat, screening and relaxations of candidate slabs, 4 runs (at most 128 atoms): from 88 s (1 face) to 8.2 min (12 faces) on 16 vCPUs (AMD EPYC), summing to 13 min.", "Our DFT code, r²SCAN+rVV10 relaxation in a fixed cell, 8 runs (cell with vacuum): from 46 s (60 atoms, 4 k-points, 6 steps) to 10 min (100 atoms, 12 k-points, 6 steps) on 16 vCPUs, summing to 22 min.", "Our DFT code, r²SCAN+rVV10 single point, 17 runs: from 6 s (20 atoms, 60 k-points) to 8.6 min (100 atoms, 24 k-points, cell with vacuum) on 16 vCPUs, summing to 30 min.", "Our DFT code, r²SCAN+rVV10 single point (20 atoms, 3×3×3 k-mesh): 15 s on 4 vCPUs (Intel Xeon).", "Our DFT code, r²SCAN+rVV10 single point with band energies, 3 runs (bands at 14 k-points, cell with vacuum): from 2.1 min (60 atoms, 12 k-points) to 10 min (100 atoms, 24 k-points) on 16 vCPUs (Intel Xeon), summing to 18 min.", "Our DFT code, r²SCAN+rVV10 single point with band energies, 2 runs (20 atoms, bands at 1 k-point): 14 s (18 k-points) and 22 s (32 k-points) on 4 vCPUs (Intel Xeon).", "Our DFT code, HSE06 single point (20 atoms, 32 k-points): 24 s on 32 vCPUs (AMD EPYC).", "Our DFT code, HSE06 single point, 3 runs (cell with vacuum): from 2.8 min (40 atoms, 6 k-points) to 8.6 min (60 atoms, 4 k-points) on 16 vCPUs (Intel Xeon), summing to 18 min.", "Together these used 27 vCPU-hours.", "These runs were for 5 cuts of its faces together."]}}